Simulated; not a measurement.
{"formula": "Bi2O2(SeO3)", "space_group": "Aem2", "property": "point defect", "of": {"defect": "La on Bi's site", "site": ["Bi", "8d", 0.1113, 0.0851, 0.4653]}, "method": {"name": "HSE06 supercell at one k-point, with the atoms held where r²SCAN+rVV10 left them after a search in PBEsol, and corrected for its size", "program": "VASP 6.6.1, with our DFT code for the band gap and the permittivities, and pydefect 0.10.1 for the correction", "known_error": "This sort of defect wasn't checked systematically, but donors' levels deeper than 0.1 eV were 0.3 eV from measured ones on average, and anion vacancies' 0.5 eV."}, "notes": ["Charges from +4 to −2 were calculated, in a supercell of 96 atoms whose images lie 11.3 Å apart. There, at one mean-value k-point, away from Γ, VASP relaxed 22 defect structures with PBEsol, and then, with r²SCAN+rVV10, the best at each charge that the defect held. A relaxation stops, often at its first step in the second functional, once it is predicted to gain under 4 meV more in the first or 8 meV in the second, and that gain is counted. One that runs out of steps may have up to 50 meV left. The size correction (after Kumagai and Oba) uses a static permittivity taken as 14 to 117 by axis. In our DFT code's perturbation theory with r²SCAN a polar vibration is too near zero in frequency to fix the permittivity, and that vibration is taken as real and very soft. Of three sites it is on the one that is lowest at a charge of 0, by 0.13 and 0.18 eV in PBEsol. Its other charges were started only there, and on another site its levels may differ.", "Where La has a partly filled d or f shell, its levels are less sure, since its structures and spins are r²SCAN's, and a hybrid too can misplace such a shell.", "An electron that might trap itself beside it wasn't sought. Only the nearest neighbours are listed, so longer bonds may be left out.", "In such a compound of Bi, HSE06's gap may be too wide as well as too narrow, and the levels' depths err with it.", "The remaining notes are on the crystal's structure and ground state.", "Without spin–orbit coupling, a wide gap in r²SCAN+rVV10 of an oxide of Bi is typically within about 10% of the measured edge of absorption.", "With spin–orbit coupling a gap in r²SCAN+rVV10 is usually too narrow, so it needn't be nearer the real one than the gap without."], "caution": "Some of these results are doubtful; see the notes after them.", "structure": {"cell": {"a": 11.324, "b": 16.244, "c": 5.475}, "sites": [["Bi", "4c", 0.1193, 0.25, 0], ["Bi", "4c", 0.379, 0.25, 0.4682], ["Bi", "8d", 0.1113, 0.0851, 0.4653], ["Se", "8d", 0.3599, 0.0852, 0.9533], ["O", "4a", 0, 0, 0.2499], ["O", "4c", 0.2045, 0.25, 0.3635], ["O", "8d", 0.0109, 0.1625, 0.1958], ["O", "8d", 0.2301, 0.0548, 0.0796], ["O", "8d", 0.3029, 0.1565, 0.7525], ["O", "8d", 0.4221, 0.1452, 0.1732]], "relaxed_in": "r²SCAN+rVV10", "starting_structure": "a measured one from the Crystallography Open Database"}, "values": {"host_band_gap_eV": 4.06, "stable_charges": null, "transition_levels": [{"charges": "+3/0", "above_valence_band_eV": null, "below_conduction_band_eV": null}]}, "ground_state": {"method": "r²SCAN+rVV10", "program": "our DFT code", "energy_above_hull_meV_per_atom": 0, "magnetic_order": "none"}, "notes_on_the_results": {"notes": ["VASP then ran HSE06 on four of the defect's structures and on the perfect cell, with the atoms held. Those are the states that were stable in r²SCAN or might become so, and the hybrid hasn't tested any other charge. The valence-band top is the perfect cell's highest level, moved by r²SCAN's step from its k-point to the true top, and the gap of 4.1 eV is HSE06's by our DFT code. These values leave out spin–orbit coupling, which narrows the ground state's gap by 0.34 eV.", "The study in r²SCAN has these doubts. The closed shell at a charge of +2 came out unstable beside a stable open one, from whose structure it wasn't started. So a lower form or spin of it may have been missed, and its energy and levels aren't settled. The hybrid ran only on its structures, so a level beside a charge of +2 isn't settled here either.", "As the Fermi level rises through the gap, the defect's charge seems to go from +3 to 0. (+3/0) isn't settled, and came out 0.66 eV above the valence-band top and 3.40 eV below the conduction-band bottom. It takes more than one electron at once (negative U), and there the charge +2 lies 0.20 eV higher and +1 lies 0.41 eV higher. No negative state was found to be stable in the gap.", "Counting from the valence-band top, the study from r²SCAN+rVV10's energies, in the same gap, has (+3/0) at 0.55 eV. Not all of that study's levels are settled.", "At a charge of 0, it has 8 O at 2.41 to 2.61 Å, where Bi had 6 O at 2.21 to 2.71 Å. At a charge of +3, with one unpaired electron and 90% of the atoms' spin on two O, it has 8 O at 2.43 to 2.59 Å, where Bi had 5 O at 2.21 to 2.55 Å, and lies 0.6 Å off the site.", "At a charge of +3, HSE06 leaves a force of 1.3 eV/Å, net of any in the perfect cell, on an atom, so that state might gain up to some tenths of an eV by relaxing.", "The remaining notes are on the crystal's structure and ground state.", "The ground state's band edges weren't searched for again with spin–orbit coupling, so its gap with that may be too wide."]}, "run_times": {"this_property": ["Our DFT code, r²SCAN single point, 2 runs (32 atoms): 33 s (24 k-points) and 1.7 min (96 k-points) on 4 vCPUs (Intel Xeon 6975P-C).", "Our DFT code, r²SCAN single point with band energies, 4 runs (32 atoms): from 38 s (24 k-points, bands at 15 k-points) to 1.9 min (24 k-points, bands at 50 k-points) on 4 vCPUs, summing to 4.9 min.", "Our DFT code, HSE06 single point with band energies (32 atoms, 12 k-points, bands at 3 k-points): 2.4 min on 16 vCPUs (AMD EPYC).", "Our DFT code, r²SCAN DFPT Γ-point phonons, permittivity and Born charges with their ground state (32 atoms, 24 k-points, further k-points of its own for the field's response): 2.2 min on 16 vCPUs (AMD EPYC).", "Our DFT code, r²SCAN DFPT Γ-point phonons with their ground state (32 atoms, 80 k-points): 7.8 min on 16 vCPUs (Intel Xeon).", "pydefect, finite-size charge corrections, 32 runs: 2 to 10 s each on 4 vCPUs, summing to 1.8 min.", "Its runs, timed or not, include those on the perfect crystal, and the semilocal search for the defect's structures."]}}